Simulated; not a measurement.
{"formula": "Cu6Zn5In", "space_group": "Cmmm", "property": "optical response and colour of a metal", "method": {"name": "r²SCAN", "program": "dft", "known_error": "In our tests on 21 metals, its reflectance near 633 nm missed the measured one by 4 percentage points in the median, but by 19 to 28 in copper, TiN and AuAl₂, and in an earlier test by 38 in VN."}, "notes": ["The spectrum is that of independent particles, without local fields or spin–orbit coupling. The free electrons' damping isn't calculated, but taken as 0.1 eV. The transitions between bands are smeared by 0.1 eV, and their lifetimes, which would smooth peaks and dips, are left out.", "A reflectance is a flat surface's at normal incidence, and the colour is that of its mirror reflection in daylight. They and ε are means over polarisations. The film is free-standing and has that mean ε, and the sunlight is AM1.5G. The sphere is far smaller than the wavelength, and a value for a range is a mean over photon energy. The dip is the lowest clear local minimum from 390 to 750 nm, and its place is only rough.", "r²SCAN puts the filled d bands of Cu too high, so any transitions from them begin too low, in a true metal by some tenths of an eV.", "The lowest plasmon is taken as the first energy at which ε₁ rises through zero with an ε₂ under 2, or under 5 if that zero is sharp. The strongest peak of energy loss can lie far higher. Over 8 eV ε₁ often grazes zero, so the plasmon can be many eV wide, and another zero could have counted. Its energy hasn't been tested against measurement."], "values": {"unscreened_plasma_energy_of_free_electrons_eV": 8.65, "least_unscreened_plasma_energy_over_polarisations_eV": 8.45, "polarisation_of_plasmon_and_onset": "none, as they are those of the mean ε", "lowest_plasmon_eV": 13.25, "interband_onset_eV": null, "reflectance_percent": {"450 nm": 54, "550 nm": 45, "633 nm": 69, "650 nm": 80}, "permittivity_at_633_nm": {"ε1": -5.9, "ε2": 3.9}, "dip_in_reflectance": {"wavelength_nm": 580, "reflectance_percent": 43}, "interband_ε2": {"0.5 eV": 31, "0.75 eV": 13, "1 eV": 6.6, "1.25 eV": 3.0, "1.5 eV": 1.6, "2 eV": 3.8, "3 eV": 15, "5 eV": 5.0}, "plasmonic_quality_−ε1/ε2_at_633_nm": 1.5, "colour_CIELAB": {"L*": 75, "a*": 10, "b*": -6, "C*": 12}, "sunlight_absorbed_by_an_opaque_piece_percent": 22, "daylight_through_a_10_nm_film_percent": 39, "width_of_hyperbolic_range_eV": 0.0, "absorption_of_a_small_sphere_in_water_um2_per_um3": {"400 to 700 nm": 20, "700 to 1350 nm": 0.92}, "mean_interband_ε2_from_800_to_2500_nm": 8.3}, "structure": {"cell": {"a": 4.155, "b": 12.489, "c": 6.074}, "sites": [["Cu", "4k", 0, 0, 0.2298], ["Cu", "8n", 0, 0.3267, 0.2396], ["Zn", "2b", 0.5, 0, 0], ["Zn", "4i", 0, 0.1652, 0], ["Zn", "4j", 0, 0.1683, 0.5], ["In", "2c", 0.5, 0, 0.5]], "relaxed_in": "r²SCAN", "starting_structure": "a calculated one from the Alexandria database"}, "ground_state": {"method": "r²SCAN", "program": "dft", "energy_above_hull_meV_per_atom": 32, "magnetic_order": "none"}, "notes_on_the_results": {"notes": ["The free electrons' plasma energy is 8.65 eV (8.9 along a, 8.5 along b and 8.6 along c). With the transitions between bands, the lowest plasmon lies at 13.25 eV, where the mean ε₁ rises through zero and ε₂, with the free electrons' part, is 0.96.", "Up to 8 eV, the mean ε₂ of the transitions between bands has a local peak of 15 at 2.8 eV. It is already over 1 at 0.3 eV, the lowest energy that is looked at, so no onset is given. A clear window, in which it stays under 1 just above the plasmon, is looked for only where the plasmon lies under 5 eV.", "At 633 nm, by axis, ε is −6.9 + 2.9i along a, −6.6 + 3.6i along b and −4.3 + 5.1i along c. Depending on the polarisation, it reflects 77% along a, 73% along b and 56% along c, a contrast of 21 points.", "Between 0.5 and 5 eV, a small sphere of it in water absorbs with its most prominent peak at 2.00 eV, where its cross-section for each volume is 42 μm² per μm³ and ε is −5.2 + 3.6i for the polarisation that absorbs most. By 5 eV that cross-section has risen further, to 107. The sphere's plasmon needs ε₁ near −3.5 and a small ε₂.", "From 2.26 eV to 2.50 eV, ε₁ is negative for one polarisation and positive for another, and that is the widest of several such stretches. But to count as hyperbolic it has to be larger in size than ε₂ in both, and no such range is 0.05 eV wide. Within that stretch it comes nearest at 2.36 eV, where ε is 0.59 + 12i along a, 0.19 + 13i along b and −2.3 + 17i along c.", "The remaining notes are on the crystal's structure and ground state.", "The crystal's relaxation began in space group P2/m with 12 atoms in the primitive cell, and ended within 0.03 Å of the higher symmetry of space group Cmmm."]}, "run_times": {"this_property": ["r²SCAN single point with independent-particle optics (12 atoms, 400 k-points, 200-point k-mesh for the optics, 146 bands, k·p interpolation between the k-points): 51 s on 16 vCPUs (AMD EPYC)."]}}